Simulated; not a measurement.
{"formula": "Mg6PdAu", "space_group": "I4/mmm", "property": "electric field gradients and quadrupole couplings", "method": {"name": "r²SCAN", "program": "our DFT code", "known_error": "These runs use's own PAW data, which differ from the ground state's."}, "notes": ["The gradients are for atoms at rest. Vzz is the tensor's principal value of largest size. A coupling is the size of eQVzz/h, for the isotope's tabulated quadrupole moment Q (Stone, IAEA, INDC(NDS)-0833, 2021). A site's number counts its element's sites in the structure's order.", "Spin–orbit coupling is left out, which can move the gradients at and beside Au. In our tests it moved some heavy elements' by next to nothing, and Bi's in Bi₂Se₃ by over half."], "caution": "Some of these results are doubtful; see the notes after them.", "values": {"sites": {"Mg1": {"Vzz_1e21_V_per_m2": 0.17, "asymmetry": 0.0, "isotope": "25Mg", "quadrupole_coupling_size_MHz": 0.816, "highest_NQR_line_MHz": 0.245}, "Mg2": {"Vzz_1e21_V_per_m2": 0.39, "asymmetry": 0.49, "isotope": "25Mg", "quadrupole_coupling_size_MHz": 1.9, "highest_NQR_line_MHz": 0.546}, "Pd": {"Vzz_1e21_V_per_m2": 0.08, "asymmetry": 0.0, "isotope": "105Pd", "quadrupole_coupling_size_MHz": 1.34, "highest_NQR_line_MHz": 0.403}, "Au": {"Vzz_1e21_V_per_m2": 4.92, "asymmetry": 0.0, "Vzz_axis": "along c", "isotope": "197Au", "quadrupole_coupling_size_MHz": 65.0, "highest_NQR_line_MHz": 32.5}}}, "structure": {"cell": {"a": 4.707, "c": 13.873}, "sites": [["Mg", "4e", 0, 0, 0.2474], ["Mg", "8g", 0, 0.5, 0.1067], ["Pd", "2a", 0, 0, 0], ["Au", "2b", 0, 0, 0.5]], "relaxed_in": "r²SCAN", "starting_structure": "a calculated one from the Alexandria database"}, "ground_state": {"method": "r²SCAN", "program": "our DFT code", "energy_above_hull_meV_per_atom": 70, "magnetic_order": "none"}, "notes_on_the_results": {"notes": ["By Löwdin's projections in our DFT code, Au's d orbitals hold 9.83 electrons, and dxy + dx²−y² − (dxz + dyz)/2 − dz² is −0.01, with z along the axis of Vzz. These counts move charge from anions to cations, so they compare only between sites with like neighbours, and to about 0.03 electron. A positive imbalance makes Vzz more positive, but uneven p orbitals, which aren't counted, often outweigh it.", "The gradient at Pd is what is left of large parts that cancel. In our repeats of gradients over 0.3 × 10²¹ V/m² that passed our other checks, our DFT code's and VASP's sizes differed by over a quarter at 3 of 36 sites of Pd.", "The gradient at Au is less sure than the known error says. Those of linear gold(I) were 11 to 38% too small, and those of square-planar gold(III) up to 1.9 mm/s off, most of all where the measured one is near zero.", "At Mg1, Mg2 and Pd, a coarser mesh of k-points may change the gradient by up to a quarter, or by 0.04 × 10²¹ V/m² where it is small."]}, "run_times": {"this_property": ["Our DFT code, r²SCAN single point with electric field gradients (8 atoms, 2,700 k-points): 96 s on 4 vCPUs (Intel Xeon).", "Our DFT code, r²SCAN single point with electric field gradients on a coarser k-mesh as a check (8 atoms, 1,200 k-points): 15 s on 4 vCPUs (Intel Xeon).", "Our DFT code, r²SCAN single point (8 atoms, 576 k-points): 22 s on 4 vCPUs (AMD EPYC).", "Together these used 8.9 vCPU-minutes."]}}